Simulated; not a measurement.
{"formula": "Sc3Ru4Si", "space_group": "P4/mmm", "property": "relaxed structure and formation energy", "method": {"name": "r²SCAN", "program": "dft", "known_error": "On alloys and other crystals with few anions or none in our tests, it missed measured formation enthalpies by 0.05 eV per atom and volumes by 1.5% on average. Its competing phases and elements may have used any of our builds. Put on one zero, their energies agreed within 0.13 meV per atom in nine of ten, but about one magnetic run in fifty ended in another state."}, "notes": ["A learned potential took the relaxation's first steps, and DFT finished it. No distortion of lower symmetry was looked for, except any that an order of spins or orbitals brings, so the crystal may be unstable against one.", "The hull is built from a list of measured and predicted phases of these elements, in the same method. Most of those were relaxed by a learned potential and then loosely by DFT, which in a few left the potential's cell as it was.", "In our tests the cohesive energies of 22 transition metals missed by 0.4 eV per atom on average, and a compound carries its elements' errors in proportion.", "The states at the Fermi level are averaged over about 0.1 eV.", "A label such as Sc1 counts that element's sites, in the structure's order.", "The formation energy is relative to hcp Sc (ferromagnetic in r²SCAN, unlike the real metal; the moments lower that metal by about 40 meV per Sc atom), hcp Ru and diamond Si.", "Our list of phases has no other structure of this formula, so none was compared."], "values": {"formation_energy_eV_per_atom": -0.602, "energy_above_hull_meV_per_atom": 52, "cohesive_energy_eV_per_atom": 5.84, "band_gap_eV": 0.0, "states_at_fermi_level_per_eV_per_atom": 0.61, "unenhanced_sommerfeld_coefficient_mJ_per_K2_per_mol_of_atoms": 1.43, "density_g_per_cm3": 7.73, "volume_Å3_per_atom": 15.22, "magnetic_order": "none", "dimensions_of_bonding": 3, "is_polar": false, "nearest_neighbours_Å": {"Ru–Si": 2.58, "Sc–Ru": 2.73}, "neighbours": {"Sc1": "8 Ru at 2.74 Å and 6 Sc (4 at 3.12 and 2 at 3.24 Å)", "Sc2": "8 Ru (4 at 2.73 and 4 at 2.77 Å), 1 Si at 3.03 Å and 5 Sc (4 at 3.12 and 1 at 3.24 Å)", "Ru1": "8 Sc (4 at 2.73 and 4 at 2.74 Å) and 4 Ru at 3.12 Å", "Ru2": "4 Si at 2.58 Å, 5 Ru (1 at 2.69 and 4 at 3.12 Å) and 4 Sc at 2.77 Å", "Si": "8 Ru at 2.58 Å and 2 Sc at 3.03 Å"}, "shortest_distances_of_other_pairs_Å": {"Si–Si": 3.12}, "lowest_mixture_of_other_formulas": [{"formula": "ScRu2", "space_group": "P6_3/mmc", "share_of_atoms": 0.375, "formation_energy_eV_per_atom": -0.404, "structure_is_from": "the Materials Project"}, {"formula": "ScRuSi", "space_group": "P-62m", "share_of_atoms": 0.375, "formation_energy_eV_per_atom": -0.969, "structure_is_from": "the Materials Project"}, {"formula": "ScRu", "space_group": "Pm-3m", "share_of_atoms": 0.25, "formation_energy_eV_per_atom": -0.559, "structure_is_from": "the Materials Project"}], "energy_above_that_mixture_meV_per_atom": 52}, "structure": {"cell": {"a": 3.118, "c": 12.531}, "sites": [["Sc", "1a", 0, 0, 0], ["Sc", "2g", 0, 0, 0.2583], ["Ru", "2h", 0.5, 0.5, 0.1297], ["Ru", "2h", 0.5, 0.5, 0.3926], ["Si", "1b", 0, 0, 0.5]], "relaxed_in": "r²SCAN", "before_relaxation": {"source": "a calculated one from the Alexandria database", "space_group": "P4/mmm", "cell": {"a": 3.133, "c": 12.64}, "sites": [["Sc", "1a", 0, 0, 0], ["Sc", "2g", 0, 0, 0.2581], ["Ru", "2h", 0.5, 0.5, 0.1308], ["Ru", "2h", 0.5, 0.5, 0.3928], ["Si", "1b", 0, 0, 0.5]]}}, "notes_on_the_results": {"notes": ["No lower state came from starting with parallel or opposed spins."]}, "run_times": {"relaxation_and_ground_state": ["The learned potential PET-MAD, first guess at the structure, which DFT may not use (8 atoms): 10 s on 4 vCPUs (Intel Xeon).", "r²SCAN single point, 11 runs: from 8 s (8 atoms, 256 k-points, light settings) to 38 s (16 atoms, 128 k-points, spin-polarised, light settings) on 4 vCPUs (Intel Xeon), summing to 3.6 min.", "r²SCAN relaxation (8 atoms, 288 k-points, 4 steps): 19 s on 4 vCPUs (Intel Xeon).", "r²SCAN relaxation (8 atoms, 726 k-points, 4 steps): 9 s on 16 vCPUs (Intel Xeon).", "r²SCAN single point with band energies (8 atoms, 392 k-points, bands at 198 k-points): 24 s on 4 vCPUs (Intel Xeon).", "Together these used 20 vCPU-minutes."]}}